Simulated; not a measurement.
{"formula": "ZrTa4Nb5", "space_group": "P4/mmm", "property": "orbital make-up of the electronic states", "method": {"name": "r²SCAN, with Löwdin's projections of the states", "program": "our DFT code", "known_error": "In our tests on 61 crystals, our DFT code and VASP agreed within 0.05 eV on a centre and 1 point on a share nine times in ten, but another choice of orbitals often changes a share by 10 to 60% of itself, and typically moves a centre by 0.1 eV, or by 0.3 for an early metal's d and 0.7 for a metal's p."}, "notes": ["Our DFT code projects the states on free atoms' orbitals, made orthogonal by Löwdin's method, and our own script averages over energy, so counts and shares are approximate.", "A shell's centre is the mean energy of the middle 80% of its filled states, over all its element's atoms, and its marks are the means around their 10% and 90% points. Its count includes its share of the bonds, so a formally empty shell has one too.", "Energies are from the Fermi level, and states are counted down to −17 eV. A shell may have gaps between its marks, so its centre is a mean and needn't be a level. Weight in a distant band can pull a mark far out, and the centre too.", "Densities of states are of both spins, and are converged to about 5%, except beside narrow peaks and in dips. Those at the Fermi level are averaged over about 0.1 eV, so beside a steep edge they take in its tail.", "The rest of the states lies in shells that aren't named, such as most elements' outer s, or in no orbital, as between the atoms. Most metals' empty p shells aren't projected on, so their neighbours' counts and shares take in part of that weight.", "These states are calculated without spin–orbit coupling, which would split Ta 5d."], "structure": {"cell": {"a": 3.315, "c": 16.828}, "sites": [["Zr", "1a", 0, 0, 0], ["Ta", "2g", 0, 0, 0.2056], ["Ta", "2g", 0, 0, 0.4028], ["Nb", "1d", 0.5, 0.5, 0.5], ["Nb", "2h", 0.5, 0.5, 0.1117], ["Nb", "2h", 0.5, 0.5, 0.3037]], "relaxed_in": "r²SCAN", "starting_structure": "a calculated one from the Alexandria database"}, "values": {"filled_shells": {"Zr 4d": {"electrons_per_atom": 3.1, "centre_eV": -1.4, "lower_mark_eV": -3.0, "upper_mark_eV": -0.2}, "Ta 5d": {"electrons_per_atom": 3.9, "centre_eV": -1.65, "lower_mark_eV": -3.4, "upper_mark_eV": -0.3}, "Nb 4d": {"electrons_per_atom": 4.3, "centre_eV": -1.66, "lower_mark_eV": -3.5, "upper_mark_eV": -0.3}}, "states_at_the_fermi_level_per_eV_per_atom": 1.39, "mean_states_per_eV_per_atom_in_ranges_from_the_fermi_level": {"−1.5 to 0 eV": 1.51, "−0.3 to 0 eV": 1.64, "0 to 0.3 eV": 1.25, "0 to 1.5 eV": 0.69}, "shares_at_the_fermi_level_percent": {"Nb 4d": 45, "Ta 5d": 31, "Zr 4d": 10, "the rest": 15}, "states_at_the_fermi_level_per_eV_per_atom_of_its_element": {"Zr 4d": 1.33, "Ta 5d": 1.07, "Nb 4d": 1.25}}, "ground_state": {"method": "r²SCAN", "program": "our DFT code", "energy_above_hull_meV_per_atom": 40, "magnetic_order": "none"}, "notes_on_the_results": {"notes": ["Within 1.5 eV of the Fermi level the density of states, per eV and atom and averaged over about 0.1 eV, is highest (1.74) at −1.35 eV. It stays above half of that from −1.73 to +0.47 eV, which reaches beyond those 1.5 eV. Within 1.5 eV of the Fermi level it is lowest (0.29) at +1.35 eV."]}, "run_times": {"this_property": ["Our DFT code, r²SCAN single point with density of states (10 atoms, 363 k-points, 1,600-point k-mesh for the density of states): 19 s on 16 vCPUs (AMD EPYC)."]}}